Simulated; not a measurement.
{"step": "Co(CH3C(O)CHC(CH2)O)* → Co* + CH3C(O)CHC(CH2)O*", "face": "CoSi₂(111)", "about": "Part of a network of reactions for the thermal atomic layer deposition of CoSi2 on itself. The slab was cut from the crystal at rev-vdW-DF2's lattice (a = 5.349 Å), and is 10.7 Å thick, with its lowest 50% of atoms held and Si outermost. In rev-vdW-DF2 it had the lowest surface energy of 18 endings of 9 low-index faces that aren't polar, each in its smallest cell, at chemical potentials midway between those of the film's equilibria with its two neighbouring solids. In rev-vdW-DF2's tests of this slab with Cl, CO and an adatom, a finer k-mesh than the energies' moved an energy of adsorption by up to 0.02 eV (1.6%), a wider cell (where the site was the same) by 0.01 eV (1.2%), and more held layers by 0.09 eV (7.5%), where the percentages are of those energies' mean size.", "method": "Plane-wave PAW DFT in our DFT code. rev-vdW-DF2 made the structures and vibrations, from starts that learned potentials proposed, and r²SCAN+rVV10, optB88-vdW and RPBE are single points on those structures. optB88-vdW is close kin to rev-vdW-DF2, so their agreement shows little, and RPBE has no dispersion, so it binds large fragments too weakly. A star marks what is adsorbed. Each fragment is alone in its cell on a clean face, where a film that grows is crowded and rough. Energies are electronic, with no zero-point energy unless they say so. The slab is Co36Si72, with its lowest 54 atoms held, in a cell of 1.12 nm² by 30 Å, with a dipole correction. Its k-mesh is 2×2 shifted for structures and 3×3 shifted for energies, which are extrapolated from a Gaussian smearing of 0.2 eV. Each energy had a search for lower electronic states. rev-vdW-DF2's also tested for a magnet, and the other methods have spin only where it found one. Wavenumbers are with the slab held still, so by the reduced mass the stretch of a bond to one of its atoms is too low, by up to about half where that atom is much the lighter. Reactants and products are each at their lowest found, and apart, from runs that aren't among those timed here. Atoms count as bonded within 1.22 times the sum of their covalent radii plus 0.1 Å, and hollows of different stacking aren't told apart.", "search": "The learned potential PET-MAD began 32 scans, and refined the lowest, which it also tried at 24 other places. Another learned potential climbed from 32 copies of the lowest tops. DFT tried 1 of the lowest paths, and a lower one may exist. Moves between sites and conformers are taken to be faster than the step. One calculator jumped between all these structures, which is the likely cause of any warning on its trajectory's energy.", "known_errors": ["Against 15 barriers of small molecules on Ru, Rh, Ir and NiAl, derived from measurements (three are those of functionals that match molecular beams, one of them RPBE), the mean absolute error was 0.41 eV (46% of the mean size) in rev-vdW-DF2, 0.50 (55%) in r²SCAN+rVV10, 0.35 (39%) in optB88-vdW and 0.16 (18%) in RPBE. On average rev-vdW-DF2 put the 7 from the gas 0.56 eV (77%) too low, the 5 splittings on the surface 0.29 eV (31%) too low and the 3 recombinations 0.28 eV (22%) too high. In rev-vdW-DF2, 29 differences between them of over 0.2 eV (0.87 on average) were 58% off, and 86% had the right sign. So rev-vdW-DF2 missed our pass mark (0.2 eV and 25%, with differences under 50% off and 85% right in sign). RPBE met it. Trends between faces are barely tested. No measured case had a halogen, a precursor or a large ligand, or was on Mo or a silicide.", "In all 26 whole reactions that were checked against tabulated enthalpies (of metal halides, carbonyls and RuO₄), all four methods put the way from the gaseous precursor to the film too far uphill, by a mean 1.6 to 1.9 eV a molecule (47% to 57% of the mean size). Their spread doesn't show this error, and how it's shared among the steps is unknown.", "A random 162 steps were searched again on PET-MAD alone, about three times as hard and from another seed. In rev-vdW-DF2 its top was over 0.1 eV lower (about 14% of a typical barrier) in 24, and that much higher in 11. Only 10 of the lower ones were converged saddles that lead to the products, and those were at most 0.5 eV lower.", "As a test of the program alone, VASP made r²SCAN+rVV10 single points on the same structures for 1099 steps of smaller fragments without spin. Its barriers differed from our DFT code's by a mean 0.004 eV (0.6% of their mean size), and by at most 0.03."], "outcome": "The top is a saddle that was converged on DFT's forces, with a negative curvature along its mode. DFT relaxations from its two sides gave the structures before and after it. Those could stop at 0.05 eV/Å, so either may be a shelf and no true minimum.", "top_above_the_reactants_eV": {"rev-vdW-DF2": 0.54, "r²SCAN+rVV10": 0.84, "optB88-vdW": 0.46, "RPBE": 0.54, "range": "0.38 eV, 64% of their mean size (0.38 eV without RPBE)"}, "reaction_energy_eV": {"rev-vdW-DF2": -0.26, "r²SCAN+rVV10": -0.24, "optB88-vdW": -0.31, "RPBE": -0.23, "range": "0.08 eV, 31% of their mean size (0.07 eV without RPBE)", "signs": "agree"}, "rates": {"about": "By transition-state theory, at kT/h over the highest in free energy of the top and the two sides, with no tunnelling, diffusion or count of equivalent paths. Where two fragments meet, a constant is per site, and is to be multiplied by both coverages. The adsorbate's atoms vibrate harmonically on a rigid slab, with imaginary modes and those under 50 cm⁻¹ raised to that, which understates the entropy of what is loosely bound.", "°C": [200, 300, 400], "forward": {"rev-vdW-DF2_zero_point_change_to_the_top_eV": 0.01, "rev-vdW-DF2_prefactor_over_the_top_at_300_°C_per_s": "4.4e+11", "log10_rate_constant_per_s": {"rev-vdW-DF2": [5.7, 6.8, 7.5], "r²SCAN+rVV10": [2.6, 4.2, 5.3], "optB88-vdW": [6.6, 7.4, 8.1], "RPBE": [5.8, 6.8, 7.5], "range": [4.0, 3.2, 2.8], "range_without_RPBE": [4.0, 3.2, 2.8]}}, "backward": {"rev-vdW-DF2_zero_point_change_to_the_top_eV": -0.01, "rev-vdW-DF2_prefactor_over_the_top_at_300_°C_per_s": "1.3e+12", "log10_rate_constant_per_s": {"rev-vdW-DF2": [3.7, 5.2, 6.2], "r²SCAN+rVV10": [0.7, 2.7, 4.1], "optB88-vdW": [3.9, 5.4, 6.4], "RPBE": [4.1, 5.5, 6.5], "range": [3.4, 2.8, 2.4], "range_without_RPBE": [3.2, 2.7, 2.3]}}}, "in_rev-vdW-DF2": {"apart": {"Co(CH3C(O)CHC(CH2)O)*": "Co to 3 Co and 4 Si; C to 1 Si; O to 1 Co and 1 Si", "Co*": "Co to 3 Co and 4 Si", "CH3C(O)CHC(CH2)O*": "C to 1 Si; O to 1 Co and 1 Si; O to 1 Si"}, "along_the_path": {"before": {"eV_against_the_top_on_the_structures_mesh": -0.55, "parting_Co1–O14_Å": 1.91, "bonded": "Co to 3 Co and 4 Si; C to 1 Si; O to 1 Co and 1 Si"}, "top": {"eV_against_the_top_on_the_structures_mesh": 0.0, "parting_Co1–O14_Å": 2.92, "bonded": "Co to 3 Co and 4 Si; C to 1 Si; O to 1 Co and 1 Si; O to 1 Si"}, "after": {"eV_against_the_top_on_the_structures_mesh": -0.06, "parting_Co1–O14_Å": 3.27, "bonded": "Co to 3 Co and 4 Si; C to 1 Si; O to 1 Co and 1 Si; O to 1 Si"}}, "at_the_top": {"bonds_to_the_slab_Å": {"Co1–Si(s)": [2.16, 2.17, 2.21, 2.26], "Co1–Co(s)": [2.41, 2.48, 2.57], "C2–Si(s)": [1.98], "O6–Si(s)": [1.77], "O6–Co(s)": [2.06], "O14–Si(s)": [1.79]}, "own_bonds_Å": {"C2–C5": 1.45, "C5–O6": 1.35, "C5–C7": 1.39, "C7–C9": 1.4, "C9–C10": 1.49, "C9–O14": 1.32}, "bader_charge_e": -2.13, "bader_charges_e": {"Co1": -0.48, "C2": -0.51, "C5": 0.55, "O6": -1.33, "C7": -0.01, "C9": 0.66, "C10": 0.03, "O14": -1.3}, "work_function_eV": {"clean": 5.15, "with_it": 3.69}, "d_band_centre_of_the_bonded_atoms_when_clean_eV": -1.26, "largest_move_of_a_slab_atom_Å": 1.1, "wavenumbers_cm-1": "33 98 116 138 154 194 202 219 234 264 283 293 380 456 496 543 570 635 680 752 795 921 928 994 1004 1021 1057 1138 1256 1295 1350 1356 1396 1416 1456 1520 2896 2938 2998 3027 3055 3124", "structure_Å": "Co1 0.00 0.00 0.58; C2 4.16 3.98 1.91; H3 4.05 4.82 2.61; H4 5.22 3.64 1.92; C5 3.28 2.87 2.20; O6 3.28 1.92 1.25; C7 2.48 2.71 3.33; H8 2.46 3.50 4.07; C9 1.85 1.49 3.62; C10 1.12 1.24 4.89; H11 1.44 0.29 5.33; H12 0.04 1.14 4.66; H13 1.25 2.05 5.61; O14 1.87 0.48 2.78; Si(s) 0.20 0.03 -1.57; Co(s) -1.74 -1.05 -0.70; Co(s) 2.11 -0.94 -0.54; Co(s) 0.29 2.17 -0.57; Si(s) 0.17 -2.20 0.10; Si(s) -1.81 1.19 0.14; Si(s) 2.01 0.71 1.01; Si(s) 4.02 4.50 0.00; Co(s) 3.96 2.22 -0.67"}}, "doubts": ["Some of these results are doubtful; see the notes after them."], "notes_on_the_results": {"doubts": ["On a rigid slab the saddle has no imaginary mode, so its lowest one is left out of the rates.", "The top moves an atom of the slab by 1.1 Å, so it doesn't simply lie on the face as that was cut."]}, "run_times": ["a search for a fragment's poses with the learned potential PET-MAD (122 atoms): 1,501 s on 16 vCPUs (AMD EPYC).", "a search for a step's saddles with the learned potential PET-MAD (122 atoms): 3,591 s on 16 vCPUs (AMD EPYC).", "rev-vdW-DF2 search for a saddle and its ends in our DFT code, with the learned potential PET-MAD choosing the steps (122 atoms): 848 s on 16 vCPUs (AMD EPYC).", "rev-vdW-DF2 relaxation of a slab in our DFT code (108 atoms): 32 s on 16 vCPUs (AMD EPYC).", "rev-vdW-DF2 single point on a slab in our DFT code, with a search for lower electronic states, 3 runs (108 to 122 atoms): 27 to 513 s each on 16 vCPUs (AMD EPYC).", "r²SCAN+rVV10 single point on a slab in our DFT code, with a search for lower electronic states, 2 runs (108 to 122 atoms): 159 to 387 s each on 16 vCPUs (AMD EPYC).", "optB88-vdW single point on a slab in our DFT code, with a search for lower electronic states, 2 runs (108 to 122 atoms): 43 to 86 s each on 16 vCPUs (AMD EPYC, Intel Xeon).", "RPBE single point on a slab in our DFT code, with a search for lower electronic states, 2 runs (108 to 122 atoms): 38 to 89 s each on 16 vCPUs (AMD EPYC).", "searches for saddles and their ends with a learned potential, and not DFT (122 atoms): 47 s on one shared H100.", "rev-vdW-DF2 force constants of an adsorbate by finite differences in our DFT code, 3 runs (122 atoms): 629 to 865 s each on 16 vCPUs (AMD EPYC)."]}